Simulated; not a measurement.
{"formula": "MgB2", "space_group": "P6/mmm", "property": "surface energy and work function", "of": {"face": "(1 0 -1 0)", "terminations": ["Mg, with B at 0.89 Å beneath it as cut", "B, with B at 0.89 Å beneath it as cut"]}, "method": {"name": "r²SCAN on a slab", "program": "dft", "known_error": "In our r²SCAN tests, work functions were 0.2 eV too low on average and up to 0.7 (37 faces of 16 crystals), and five elements' mean surface energies within 21% of measurement; compounds' are untested."}, "notes": ["The surface stress is rough: in our test on one face of a metal, it went from 0.8 to 1.9 N/m with the mesh and the thickness.", "The cut breaks 55.7 Mg–B (2.49 Å), 18.6 Mg–Mg (3.07 Å) and 9.3 B–B (1.77 Å) bonds per nm², for the two new faces together.", "The slab's two sides differ, so its energy and stress are their means, and any pair of numbers is in the order of the terminations.", "The slab is bare and stoichiometric. A learned potential (PET-OMat) chose its cut and starting positions, from which r²SCAN relaxed it, with its middle held. A reconstruction may have been missed, and no other thickness was tried."], "structure": {"cell": {"a": 3.068, "c": 3.514}, "sites": [["Mg", "1a", 0, 0, 0], ["B", "2d", "1/3", "2/3", 0.5]], "relaxed_in": "r²SCAN", "starting_structure": "a measured one from the Crystallography Open Database", "slab": {"atoms": 18, "thickness_A": 15.9, "surface_cell": {"a": 3.07, "b": 3.51, "gamma": 90.0}}}, "values": {"mean_surface_energy_J_per_m2": 2.29, "work_function_eV": [3.77, 4.67], "mean_tensile_surface_stress_averaged_over_directions_N_per_m": 0.0, "outer_atoms_move_out_from_slab_middle_A": [{"Mg": 0.02}, {"B": -0.33}]}, "ground_state": {"method": "r²SCAN", "program": "dft", "energy_above_hull_meV_per_atom": 0, "magnetic_order": "none"}, "notes_on_the_results": {"notes": ["Another cut of this face gives 2.49 J/m²."]}, "run_times": {"this_property": ["The learned potential PET-OMat, first guess at the structure, which DFT may not use (3 atoms): 10 s on 4 vCPUs (AMD EPYC).", "The learned potential PET-OMat, screening and relaxations of candidate slabs, 3 runs (at most 112 atoms): from 17 s (1 face) to 2.2 min (12 faces) on 16 vCPUs (Intel Xeon), summing to 2.8 min.", "r²SCAN relaxation in a fixed cell, 4 runs (cell with vacuum): from 32 s (18 atoms, 132 k-points, 4 steps) to 3.1 min (36 atoms, 72 k-points, 7 steps) on 16 vCPUs (AMD EPYC), summing to 5.0 min.", "r²SCAN single point, 5 runs: from 5 s (6 atoms, 3,762 k-points) to 23 s (36 atoms, 144 k-points, cell with vacuum) on 16 vCPUs (AMD EPYC), summing to 84 s.", "r²SCAN single point, 3 runs: from 12 s (3 atoms, 7,200 k-points) to 25 s (6 atoms, 3,600 k-points) on 4 vCPUs, summing to 58 s.", "Together these used 2.5 vCPU-hours.", "These runs were for 4 cuts of its faces together."]}}